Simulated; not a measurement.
{"formula": "RbCaF3", "space_group": "Pm-3m", "property": "relaxed structure and ground state", "method": {"name": "BEEF-vdW", "program": "VASP 6.6.1", "in_general": "The crystal is relaxed with density functional theory in VASP, a plane-wave PAW code, using BEEF-vdW, a nonlocal van der Waals functional that was trained on molecules, solids and surfaces, with spin. DFT starts from a learned potential's guess (PET-MAD or PET-OMat) where that lies near the starting structure, and from the starting structure too where the guess goes far. A few collinear magnetic orders are tried wherever a moment survives, and the relaxation keeps the starting symmetry unless such an order lowers it. All this is at 0 K, for perfectly ordered crystals, without zero-point energy, spin–orbit coupling or a Hubbard U. VASP gives the energies, forces and stresses, and our own optimiser moves the atoms and the cell, with the stress corrected for the finite cutoff."}, "values": {"volume_Å3_per_atom": 18.99, "density_g_per_cm3": 3.19, "formation_energy_eV_per_atom": -3.632, "band_gap_eV": 6.6, "least_direct_gap_eV": 6.76, "magnetic_order": "none"}, "structure": {"cell": {"a": 4.562}, "sites": [["Rb", "1a", 0, 0, 0], ["Ca", "1b", 0.5, 0.5, 0.5], ["F", "3c", 0, 0.5, 0.5]], "relaxed_in": "BEEF-vdW", "starting_structure": "a measured one from the Crystallography Open Database", "before_relaxation": {"space_group": "Pm-3m", "cell": {"a": 4.445}, "sites": [["Rb", "1a", 0, 0, 0], ["Ca", "1b", 0.5, 0.5, 0.5], ["F", "3c", 0, 0.5, 0.5]]}}, "measured": ["Measured at an unlisted temperature: a = 4.445 Å (Journal of Physics C 14, 1713, 1981; COD 1530112). The relaxed volume is 8.1% larger."], "notes_on_the_results": {"notes": ["Relaxed RbCaF₃: space group Pm-3m, 5 atoms in the primitive cell, 18.99 Å³ per atom, 3.19 g/cm³", "Neighbours: Rb has 12 F at 3.23 Å [RbF₁₂ cuboctahedron]. Ca has 6 F at 2.28 Å [CaF₆ octahedron]. F has 2 Ca at 2.28 Å (180° apart) and 4 Rb at 3.23 Å. The shortest Rb–Ca distance is 3.95 Å.", "Formation energy: −3.632 eV per atom, from bcc Rb (space group Im-3m), fcc Ca (space group Fm-3m) and F₂ molecules.", "Magnetism: no moments survive from a start with parallel spins.", "Band gap (BEEF-vdW): 6.60 eV, indirect, from R to Γ. The least direct gap is 6.76 eV, at Γ."]}, "run_times": {"this_calculation": ["VASP, BEEF-vdW single point, 2 runs (5 atoms): 25 s (54 k-points, spin-polarised, light settings) and 26 s (256 k-points) on 16 vCPUs (AMD EPYC).", "The learned potential PET-OMat, finite-difference Hessian to precondition DFT's relaxation (5 atoms): 6 s on 4 vCPUs (AMD EPYC).", "VASP, BEEF-vdW relaxation (5 atoms, 54 k-points, 3 steps): 31 s on 16 vCPUs (Intel Xeon).", "VASP, BEEF-vdW single point with band energies (5 atoms, 5×5×5 k-mesh, bands at 67 k-points): 38 s on 16 vCPUs (AMD EPYC).", "Together these used 32 vCPU-minutes."]}}